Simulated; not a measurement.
{"formula": "SnNb2O6", "space_group": "R3", "property": "large polarons", "method": {"name": "r²SCAN, by Fröhlich's model and Feynman's solution of it, from the band masses, the Born charges and the vibrations at Γ", "program": "dft", "known_error": "In our tests on six simple semiconductors and halides, the electrons' coupling lay within 20% of the value that follows from measurements in five (listed by Devreese, arXiv:cond-mat/0004497) and was half of it in CuCl (whose measured phonon we took from memory), and holes, edges of d or f bands and compounds of Pb, Bi or Po weren't tested."}, "notes": ["Spin–orbit coupling is left out. Where an edge is made of the levels of Sn, other than s levels, it can change that carrier's mass severalfold, and the other values change with the mass.", "Masses are in electron masses, at the polar phonons' energy from each band edge, and α is the Fröhlich coupling. The model leaves out short-range forces, which can trap a carrier whatever its α.", "Here k is in the reciprocal vectors of the cell that is given.", "The remaining notes are on the crystal's structure and ground state.", "The gap in r²SCAN is typically 20 to 30% too narrow, by our tests."], "caution": "Some of these results are doubtful; see the notes after them.", "values": {"electron_frohlich_coupling": null, "electron_polaron_binding_meV": null, "electron_polaron_mass_m_e": null, "hole_frohlich_coupling": null, "hole_polaron_binding_meV": null, "hole_polaron_mass_m_e": null, "mean_longitudinal_polar_phonon_meV": null}, "structure": {"cell": {"a": 10.56, "c": 11.664}, "sites": [["Sn", "3a", 0, 0, 0], ["Sn", "3a", 0, 0, 0.2713], ["Sn", "3a", 0, 0, 0.6055], ["Nb", "9b", 0.0043, 0.6559, 0.8281], ["Nb", "9b", 0.0184, 0.3386, 0.1247], ["O", "9b", 0.021, 0.5101, 0.4444], ["O", "9b", 0.0517, 0.3803, 0.9737], ["O", "9b", 0.0519, 0.676, 0.9789], ["O", "9b", 0.0891, 0.1781, 0.1266], ["O", "9b", 0.1793, 0.3599, 0.5034], ["O", "9b", 0.1987, 0.0998, 0.5029]], "relaxed_in": "r²SCAN", "starting_structure": "a guess, made by putting other elements into another crystal's structure, and relaxing or resizing it with learned potentials"}, "ground_state": {"method": "r²SCAN", "program": "dft", "energy_above_hull_meV_per_atom": 29, "magnetic_order": "none"}, "notes_on_the_results": {"notes": ["A polar vibration is so soft that the coupling depends on small errors in the forces. The lowest polar one lies at 9 cm⁻¹, and its kinetic energy is 90% Sn. Adding (2.5 meV)² to the square of each vibration's energy changes the coupling by more than our limit of 8%.", "ε∞ is 5.42 and ε₀ is too large to be sure of, and 1/ε∞ − 1/ε₀, as a mean over directions, is 0.182. The longitudinal polar modes that screen most lie between 5 and 113 meV. One mean stands for them only roughly. Of all this, only ε∞ counts as a value.", "Electrons, at the zone-boundary point k = (0.5, 0.5, 0): the conductivity mass is 11, and α uses ⟨√m⟩² = 17. Summed over the polar modes, α is 15.54, and with a mean phonon of 44 meV the length √(ħ/2mω) is 2.3 Å. The polaron is bound by 1250 meV, and its mass is 25000. With the band's anisotropy, the coupling is taken to add to the polaron's mass as α = 19.07 would in a round band. By direction and band, the masses run from about 5.0 to 44 or more, so one mass stands for them only roughly. The polaron's binding and mass are unsure, since so strongly coupled a carrier may well trap itself and hop, which a large polaron's model doesn't describe. None of these numbers for the electrons counts as a value, since they rest on that soft vibration.", "Holes, at a point near k = (0.09, 0.67, 0.5): the conductivity mass is 3.2, and α uses ⟨√m⟩² = 6.7. Summed over the polar modes, α is 9.24, and with a mean phonon of 47 meV the length √(ħ/2mω) is 3.5 Å. The polaron is bound by 564 meV, and its mass is 3200. With the band's anisotropy, the coupling is taken to add to the polaron's mass as α = 15.74 would in a round band. By direction and band, the masses run from about 1.2 to 49 or more, so one mass stands for them only roughly. The polaron's binding and mass are unsure, since so strongly coupled a carrier may well trap itself and hop, which a large polaron's model doesn't describe. None of these numbers for the holes counts as a value, since they rest on that soft vibration, and since in r²SCAN another valley at a point near k = (0, 0, 0.4), or a flat stretch of the band, lies within 0.05 eV of their edge, and the model leaves that out.", "The lowest vibration at Γ, at 9 cm⁻¹, is too near zero to tell whether the crystal would distort.", "The stiffness against its softest strain is too small, or too uncertain, to tell whether the structure is mechanically stable.", "The remaining notes are on the crystal's structure and ground state.", "The crystal lies 29 meV per atom above another structure of this formula, a measured one (COD 9004194) in space group C2/c."]}, "run_times": {"this_property": ["r²SCAN DFPT Γ-point phonons, permittivity and Born charges with their ground state (27 atoms, 54 k-points, further k-points of its own for the field's response): 4.5 min on 16 vCPUs (Intel Xeon).", "r²SCAN single point with band energies, 2 runs (27 atoms, 32 k-points): 80 s (bands at 189 k-points) and 86 s (bands at 393 k-points) on 16 vCPUs (Intel Xeon).", "r²SCAN single point with band energies, 2 runs (27 atoms, 32 k-points, bands at 7 k-points): 32 to 35 s each on 4 vCPUs (Intel Xeon).", "Together these used 2.0 vCPU-hours."]}}